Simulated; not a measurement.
{"formula": "Rb4ZnBi2", "space_group": "R-3m", "property": "orbital make-up of the electronic states", "method": {"name": "r²SCAN+rVV10, with Löwdin's projections of the states", "program": "our DFT code", "known_error": "In our tests on 61 crystals, our DFT code and VASP agreed within 0.05 eV on a centre and 1 point on a share nine times in ten, but another choice of orbitals often changes a share by 10 to 60% of itself, and typically moves a centre by 0.1 eV, or by 0.3 for an early metal's d and 0.7 for a metal's p."}, "notes": ["Our DFT code projects the states on free atoms' orbitals, made orthogonal by Löwdin's method, and our own script averages over energy, so counts and shares are approximate.", "A shell's centre is the mean energy of the middle 80% of its filled states, over all its element's atoms, and its marks are the means around their 10% and 90% points. Its count includes its share of the bonds, so a formally empty shell has one too.", "In our tests against measurement (in arXiv:1505.05245 and arXiv:2007.11150), r²SCAN put the d states of Zn and Cd 1.6 to 3.2 eV too high.", "Energies are from the valence-band top, and states are counted down to −17 eV. A shell may have gaps between its marks, so its centre is a mean and needn't be a level. Weight in a distant band can pull a mark far out, and the centre too.", "The shares of the highest filled and the lowest empty state are means over any states that are degenerate with them. Those within 0.3 eV can differ, since a flatter band nearby can outweigh that state.", "These states are calculated without spin–orbit coupling, which would split Bi 6p and Rb 4p, and could mix or swap the make-up of the band edges.", "The remaining notes are on the crystal's structure and ground state.", "The ground state's two gaps alone don't show whether spin–orbit coupling has inverted the bands.", "Without spin–orbit coupling, the gap in r²SCAN+rVV10 of a compound of Pb, Bi or Po can be far wider than the real one, as it is in PbTe and Bi₂Te₃.", "With spin–orbit coupling a gap in r²SCAN+rVV10 is usually too narrow, unless the bands are inverted, so it needn't be nearer the real one than the gap without."], "caution": "Some of these results are doubtful; see the notes after them.", "values": {"filled_shells": {"Rb 4p": {"electrons_per_atom": 6.0, "centre_eV": -12.03, "lower_mark_eV": -12.2, "upper_mark_eV": -11.9}, "Zn 3d": {"electrons_per_atom": 10.0, "centre_eV": -6.84, "lower_mark_eV": -6.9, "upper_mark_eV": -6.8}, "Bi 6s": {"electrons_per_atom": 1.8, "centre_eV": -9.61, "lower_mark_eV": -9.9, "upper_mark_eV": -8.0}, "Bi 6p": {"electrons_per_atom": 4.6, "centre_eV": -0.7, "lower_mark_eV": -2.4, "upper_mark_eV": -0.1}}, "shares_within_0.3_eV_of_the_valence_band_top_percent": {"Bi 6p": 92, "Zn 3d": 1, "the rest": 7}, "shares_within_0.3_eV_of_the_conduction_band_bottom_percent": {"Bi 6s": 16, "Bi 6p": 12, "Zn 3d": 1, "the rest": 71}, "shares_of_the_highest_filled_state_percent": {"Bi 6p": 95, "Zn 3d": 1, "the rest": 4}, "shares_of_the_lowest_empty_state_percent": {"Bi 6s": 18, "Bi 6p": 6, "Zn 3d": 1, "the rest": 75}}, "structure": {"cell": {"a": 6.265, "c": 29.909}, "sites": [["Rb", "6c", 0, 0, 0.2085], ["Rb", "6c", 0, 0, 0.3745], ["Zn", "3a", 0, 0, 0], ["Bi", "6c", 0, 0, 0.0851]], "relaxed_in": "r²SCAN+rVV10", "starting_structure": "a calculated one from the Open Quantum Materials Database"}, "ground_state": {"method": "r²SCAN+rVV10", "program": "our DFT code", "energy_above_hull_meV_per_atom": 10, "magnetic_order": "none"}, "notes_on_the_results": {"notes": ["The highest energy at which Rb 4p holds most of the states is −11.85 eV, and the next band begins 1.90 eV above that.", "The rest of the states lies in shells that aren't named, such as most elements' outer s, or in no orbital, as between the atoms. At the conduction-band bottom it is so large that the named shells are a poor description. Most metals' empty p shells aren't projected on, so their neighbours' counts and shares take in part of that weight.", "The remaining notes are on the crystal's structure and ground state.", "The crystal lies 10 meV per atom above another structure of this formula, one built by analogy with a form of K₄ZnBi₂, in space group C222_1."]}, "run_times": {"this_property": ["Our DFT code, r²SCAN+rVV10 single point with density of states (7 atoms, 6×6×6 k-mesh, 11×11×11 k-mesh for the density of states): 53 s on 16 vCPUs (Intel Xeon)."]}}